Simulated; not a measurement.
{"formula": "PdSbSe", "space_group": "P2_13", "property": "phonon spectrum", "method": {"name": "harmonic phonons by finite displacements in r²SCAN", "program": "The DFT code for the forces and phonopy 4.13 for the interpolation, with our own scripts for the force constants and sums", "known_error": "In our tests on crystals that r²SCAN makes metals without moments, the entropy at 298 K was typically 2% from the measured one and at worst 13% too low (13 crystals), the highest optical frequency at Γ, without any longitudinal shift, typically 4% and at worst 14% (14), and the zone's boundary wasn't tested."}, "notes": ["The force constants are from frozen waves at 4 distinct wavevectors, on a superlattice that is at least 12 Å across.", "The electrons are smeared by 0.15 eV, which weakens any anomaly that comes from the Fermi surface.", "The sums over the modes are given whether or not the crystal survives to each temperature, and leave out anharmonicity, thermal expansion and the electrons' part.", "The k-points can move a metal's low modes far: in our tests a denser mesh raised one by half in one metal, and made a large imaginary one real in another.", "An instability that the Fermi surface causes between the calculated wavevectors could be missed, as could a weak one to a uniform strain.", "The Debye temperature is that of a Debye spectrum with the same mean frequency, and can lie far from the usual one, which rests on the sound waves.", "The dispersion's lines are in the reciprocal axes of the conventional cell, and run from Γ up to the wave that doubles the primitive cell. A point with * is interpolated, which is least sure for the lowest branches, and can make a real mode imaginary.", "The values leave out spin–orbit coupling."], "values": {"has_imaginary_modes": false, "highest_frequency_cm-1": 194, "optical_frequencies_at_gamma_cm-1": [74, 74, 74, 75, 84, 84, 109, 109, 109, 134, 134, 135, 135, 135, 149, 151, 151, 151, 163, 163, 163, 176, 176, 178, 178, 178, 180, 185, 185, 185, 190, 190, 190], "frequencies_at_zone_boundary_cm-1": {"X": [47, 47, 50, 50, 86, 86, 93, 93, 95, 95, 99, 99, 118, 118, 119, 119, 140, 140, 157, 157, 162, 162, 164, 164, 172, 172, 178, 178, 180, 180, 182, 182, 189, 189, 194, 194], "M": [64, 64, 70, 70, 77, 77, 86, 86, 96, 96, 99, 99, 120, 120, 123, 123, 137, 137, 141, 141, 164, 164, 166, 166, 176, 176, 177, 177, 181, 181, 182, 182, 190, 190, 193, 193], "R": [81, 81, 81, 81, 82, 82, 82, 82, 94, 94, 94, 94, 120, 120, 120, 120, 143, 143, 143, 143, 154, 154, 154, 154, 178, 178, 178, 178, 182, 182, 182, 182, 192, 192, 192, 192]}, "dispersion_cm-1": {"(ζ, 0, 0)": {"ζ = 0": [0, 0, 0, 74, 74, 74, 75, 84, 84, 109, 109, 109, 134, 134, 135, 135, 135, 149, 151, 151, 151, 163, 163, 163, 176, 176, 178, 178, 178, 180, 185, 185, 185, 190, 190, 190], "ζ = 1/4*": [23, 26, 54, 65, 70, 77, 85, 85, 89, 100, 104, 106, 124, 125, 130, 137, 138, 141, 152, 155, 157, 163, 163, 164, 174, 175, 177, 178, 179, 182, 183, 184, 185, 190, 191, 192], "ζ = 1/2": [47, 47, 50, 50, 86, 86, 93, 93, 95, 95, 99, 99, 118, 118, 119, 119, 140, 140, 157, 157, 162, 162, 164, 164, 172, 172, 178, 178, 180, 180, 182, 182, 189, 189, 194, 194]}, "(ζ, ζ, 0)": {"ζ = 0": [0, 0, 0, 74, 74, 74, 75, 84, 84, 109, 109, 109, 134, 134, 135, 135, 135, 149, 151, 151, 151, 163, 163, 163, 176, 176, 178, 178, 178, 180, 185, 185, 185, 190, 190, 190], "ζ = 1/4*": [35, 41, 67, 71, 73, 78, 82, 85, 93, 95, 100, 104, 119, 123, 128, 131, 137, 143, 147, 155, 158, 162, 164, 166, 174, 175, 177, 178, 179, 182, 182, 183, 186, 190, 192, 193], "ζ = 1/2": [64, 64, 70, 70, 77, 77, 86, 86, 96, 96, 99, 99, 120, 120, 123, 123, 137, 137, 141, 141, 164, 164, 166, 166, 176, 176, 177, 177, 181, 181, 182, 182, 190, 190, 193, 193]}, "(ζ, ζ, ζ)": {"ζ = 0": [0, 0, 0, 74, 74, 74, 75, 84, 84, 109, 109, 109, 134, 134, 135, 135, 135, 149, 151, 151, 151, 163, 163, 163, 176, 176, 178, 178, 178, 180, 185, 185, 185, 190, 190, 190], "ζ = 1/4*": [48, 48, 72, 76, 77, 77, 85, 88, 91, 95, 96, 100, 120, 121, 122, 132, 136, 144, 147, 148, 160, 160, 164, 166, 175, 176, 177, 178, 180, 181, 182, 182, 187, 191, 192, 193], "ζ = 1/2": [81, 81, 81, 81, 82, 82, 82, 82, 94, 94, 94, 94, 120, 120, 120, 120, 143, 143, 143, 143, 154, 154, 154, 154, 178, 178, 178, 178, 182, 182, 182, 182, 192, 192, 192, 192]}}, "density_of_states": {"bin_width_cm-1": 10, "percent_of_modes": [0, 0, 0, 1, 1, 2, 4, 5, 8, 7, 4, 4, 6, 6, 4, 5, 8, 13, 13, 8]}, "mean_frequency_cm-1": 135, "mean_frequency_by_element_cm-1": {"Pd": 135, "Sb": 128, "Se": 142}, "debye_temperature_of_the_mean_frequency_K": 259, "widest_gap_cm-1": 0, "zero_point_energy_meV_per_atom": 25.1, "vibrational_free_energy_meV_per_atom": {"50 K": 24, "100 K": 20, "200 K": -3, "298 K": -37, "600 K": -185, "1000 K": -442}, "vibrational_entropy_J_per_K_mol_atoms": {"50 K": 4.4, "100 K": 14.0, "200 K": 28.5, "298 K": 37.9, "600 K": 55.0, "1000 K": 67.6}, "isochoric_heat_capacity_J_per_K_mol_atoms": {"50 K": 9.1, "100 K": 18.1, "200 K": 22.9, "298 K": 24.0, "600 K": 24.7, "1000 K": 24.9}, "isochoric_specific_heat_at_298_K_J_per_g_K": 0.234, "mean_on_site_force_constant_N_per_m": {"Pd": 125, "Sb": 136, "Se": 102}, "rms_displacement_along_one_axis_at_298_K_Å": {"Pd": 0.084, "Sb": 0.086, "Se": 0.089}, "rms_displacement_along_one_axis_at_0_K_Å": {"Pd": 0.037, "Sb": 0.036, "Se": 0.041}}, "structure": {"cell": {"a": 6.389}, "sites": [["Pd", "4a", 0.2515, 0.2515, 0.2515], ["Sb", "4a", 0.6283, 0.6283, 0.6283], ["Se", "4a", 0.8675, 0.8675, 0.8675]], "relaxed_in": "r²SCAN", "starting_structure": "a measured one from the Crystallography Open Database"}, "ground_state": {"method": "r²SCAN", "program": "dft", "energy_above_hull_meV_per_atom": 0, "magnetic_order": "none"}, "notes_on_the_results": {"notes": ["The zone's boundary is listed only where a wave doubles the cell. The softest mode there has 44% of its kinetic energy on Sb, 32% on Pd and 24% on Se, and moves the atoms mostly across the wavevector.", "The spectrum has no gap wider than 6 cm⁻¹."]}, "run_times": {"this_property": ["r²SCAN single point (12 atoms, 432 k-points): 26 s on 4 vCPUs (AMD EPYC).", "r²SCAN single point, 28 runs: from 41 s (12 atoms, 432 k-points) to 2.5 min (24 atoms, 216 k-points) on 16 vCPUs, summing to 45 min.", "phonopy, phonon spectrum and thermal properties from given force constants (12 atoms): 1 s on 4 vCPUs (AMD EPYC).", "phonopy, phonon density of states from given force constants (12 atoms): 1 s on 4 vCPUs (AMD EPYC).", "phonopy, phonon dispersion from given force constants (12 atoms): 2 s on 4 vCPUs (AMD EPYC).", "Together these used 12 vCPU-hours."]}}